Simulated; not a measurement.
{"formula": "Mn3SbTe3", "space_group": "P6_3/m", "property": "electric field gradients and quadrupole couplings", "method": {"name": "r²SCAN+rVV10", "program": "dft", "known_error": "In our tests on 74 crystals, none a known magnet or with a U, 83 quadrupole couplings lay typically 10% from the measured ones, but small ones can be far off, and in four salts with nearly degenerate d orbitals Fe's Mössbauer splittings were mostly 1.6 to 3 times too large."}, "notes": ["Spin–orbit coupling is left out, which can move the gradients at and beside Sb and Te. In our tests it moved some heavy elements' by next to nothing, and Bi's in Bi₂Se₃ by over half.", "The gradients are those of the magnetic state, whose order, uneven filling of the orbitals or slight distortion can give a site a gradient or an asymmetry that the structure's symmetry forbids.", "The remaining notes are on the crystal's structure and ground state.", "r²SCAN+rVV10 can give a metal moments that are too large, or that the real one lacks, and can choose the wrong order.", "r²SCAN's large moments on Mn made several metals' volumes over 5% too large in our tests."], "caution": "Some of these results are doubtful; see the notes after them.", "structure": {"cell": {"a": 10.388, "c": 4.027}, "sites": [["Mn", "6h", 0.4829, 0.1198, 0.25], ["Sb", "2c", "1/3", "2/3", 0.25], ["Te", "6h", 0.3512, 0.2946, 0.25]], "relaxed_in": "r²SCAN+rVV10", "starting_structure": "a calculated one, made by putting other elements into a structure from the Materials Project or the Crystallography Open Database and relaxing it with the learned potential PET-OMat"}, "values": {"sites": null}, "ground_state": {"method": "r²SCAN+rVV10", "program": "dft", "energy_above_hull_meV_per_atom": 127, "magnetic_order": "antiferromagnetic"}, "notes_on_the_results": {"notes": ["The gradients are for atoms at rest. Vzz is the tensor's principal value of largest size, in 10²¹ V/m², and η its asymmetry. C_Q is the size of eQVzz/h, for ¹²¹Sb, which has spin 5/2 and Q = −543 mb (Stone, IAEA, INDC(NDS)-0833, 2021). None is given as a value, since a gradient at Sb didn't settle.", "The gradient at Sb didn't settle, since its Vzz of about −0.50 changes by 0.39 on a coarser mesh of k-points.", "Vzz at other sites: Mn −1.70, Te +13.1.", "At another element's site that isn't called unsure, a coarser mesh of k-points may change the gradient by up to a quarter, or by 0.04 × 10²¹ V/m² where it is small.", "The remaining notes are on the crystal's structure and ground state.", "Against the structure on which the magnetic orders were first compared, the lowest one's relaxation strains the crystal by up to 1.7% and shifts atoms by up to 0.12 Å."]}, "run_times": {"this_property": ["r²SCAN+rVV10 single point with electric field gradients, 2 runs (14 atoms, spin-polarised): 72 s (300 k-points) and 2.3 min (576 k-points) on 16 vCPUs (AMD EPYC)."]}}